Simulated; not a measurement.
{"formula": "Ag2Cu(NO3)4", "space_group": "P-1", "property": "band gap", "method": {"name": "HSE06, without phonons or spin–orbit coupling", "program": "dft", "known_error": "In our tests on nine magnetic oxides of copper, HSE06's gap was always wider than the measured one, by 1.4 eV on average."}, "notes": ["The least direct gap is taken within one spin.", "HSE06's band edges were sought on its k-mesh, at points where the ground state's bands lie at or near their edges, and where its own levels pointed to a narrower gap. So a place that symmetry doesn't fix is usually taken from those bands, and is only rough.", "Excitations within a partly filled d shell can absorb light far below this gap.", "Coordinates of k are in the reciprocal axes of the conventional cell.", "The remaining notes are on the crystal's structure and ground state.", "r²SCAN can choose the wrong magnetic order, or give one to a crystal that really has none."], "caution": "The crystal's structure or ground state is in some doubt; see the notes after the results.", "structure": {"cell": {"a": 7.549, "b": 8.035, "c": 8.623, "alpha": 66.06, "beta": 87.53, "gamma": 86.49}, "sites": [["Ag", "2i", 0.0552, 0.7965, 0.5321], ["Ag", "2i", 0.4263, 0.291, -0.0137], ["Cu", "1a", 0, 0, 0], ["Cu", "1h", 0.5, 0.5, 0.5], ["N", "2i", 0.0915, 0.3436, 0.778], ["N", "2i", 0.2253, 0.8489, 0.8369], ["N", "2i", 0.2946, 0.4026, 0.2978], ["N", "2i", 0.3975, 0.8664, 0.3085], ["O", "2i", 0.0344, 0.6789, 0.2959], ["O", "2i", 0.0967, 0.9168, 0.7406], ["O", "2i", 0.1393, 0.215, 0.9223], ["O", "2i", 0.1787, 0.4814, 0.7257], ["O", "2i", 0.2183, 0.8588, 0.9814], ["O", "2i", 0.2297, 0.4057, 0.1686], ["O", "2i", 0.2382, 0.311, 0.4436], ["O", "2i", 0.2933, 1.0008, 0.2657], ["O", "2i", 0.3582, 0.728, 0.448], ["O", "2i", 0.3559, 0.7733, 0.7987], ["O", "2i", 0.4294, 0.5005, 0.2831], ["O", "2i", 0.466, 0.1431, 0.7715]], "relaxed_in": "r²SCAN", "starting_structure": "a calculated one from the Materials Project"}, "values": {"band_gap_eV": 3.35, "gap_type": "between opposite spins", "valence_top_at": "near k = (0.03, −0.28, 0.23)", "conduction_bottom_at": "zone-boundary point k = (0.5, 0.5, 0)", "least_direct_gap_eV": 3.5, "least_direct_gap_at": "zone-boundary point k = (0.5, 0.5, 0)", "sizes_of_the_largest_moments_within_atomic_spheres_μB": {"Cu": 0.75}}, "ground_state": {"method": "r²SCAN", "program": "dft", "energy_above_hull_meV_per_atom": 0, "band_gap_eV": 1.31, "magnetic_order": "ferromagnetic", "kind_of_order_is_decided_in_this_method": false}, "notes_on_the_results": {"notes": ["The valence top is in the majority spin, and the conduction bottom in the other.", "The remaining notes are on the crystal's structure and ground state.", "The magnetic order is undecided, since the lowest states are too close to rank with confidence.", "The gap depends on the order: in r²SCAN and on the same k-points, another state, with opposed spins and no net moment, has a gap that is 0.10 eV wider."]}, "run_times": {"this_property": ["HSE06 single point with band energies (38 atoms, 3×3×3 k-mesh, bands at 3 k-points, spin-polarised): 97 s on 32 vCPUs (AMD EPYC)."]}}